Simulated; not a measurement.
{"formula": "NiCuSn2", "space_group": "Pmma", "property": "plasma frequency and Fermi velocity", "method": {"name": "r²SCAN", "program": "The DFT code and BoltzTraP2 26.3.1", "known_error": "In our tests on 28 metals, its plasma frequencies missed the measured ones by 13% in the median and were mostly too high, most of all in the magnets Fe and FeSn, at 1.7 and 2.6 times the measured."}, "notes": ["BoltzTraP2 interpolated the bands from 4252 irreducible k-points. The sums over the Fermi surface are at 300 K, without spin–orbit coupling. The plasma frequency is Drude's, unscreened. All electrons are taken to have one mean free path λ, which isn't calculated. Correlations that make electrons heavier are left out.", "The remaining notes are on the crystal's structure and ground state.", "r²SCAN puts grey tin, the reference for Sn, about 0.1 eV per atom too far below white tin, the metal (against the real difference in Mehl et al., arXiv:2010.07168). So a metal's formation energy can be about 0.1 eV too high for each Sn atom, as our fit to measured intermetallics also finds, with a wide scatter. That changes its energy above the hull only where elemental Sn is a competing phase."], "caution": "The crystal's structure or ground state is in some doubt; see the notes after the results.", "structure": {"cell": {"a": 5.024, "b": 3.993, "c": 7.237}, "sites": [["Ni", "2e", 0.25, 0, 0.1535], ["Cu", "2b", 0, 0.5, 0], ["Sn", "2e", 0.25, 0, 0.7909], ["Sn", "2f", 0.25, 0.5, 0.3749]], "relaxed_in": "r²SCAN", "starting_structure": "a calculated one from the Alexandria database"}, "values": {"plasma_frequency_eV": 5.83, "rms_fermi_velocity_1e5_m_per_s": 7.44, "resistivity_times_mean_free_path_1e-16_ohm_m2": 11.3, "lowest_plasma_frequency_eV": 4.91, "highest_plasma_frequency_eV": 6.52, "resistivity_times_mean_free_path_along_best_axis_1e-16_ohm_m2": 9.19, "resistivity_times_mean_free_path_along_worst_axis_1e-16_ohm_m2": 15.5}, "ground_state": {"method": "r²SCAN", "program": "dft", "energy_above_hull_meV_per_atom": 97, "magnetic_order": "none"}, "notes_on_the_results": {"notes": ["The plasma frequency is 6.52 eV along a, 5.93 along b and 4.91 along c, with a root mean square of 5.83. On their own k-mesh, these sums have 0.43 states per eV and atom at the Fermi level.", "The resistivity times λ is 9.19 × 10⁻¹⁶ Ω m² along a, 10.7 along b and 15.5 along c, with a harmonic mean of 11.3.", "The remaining notes are on the crystal's structure and ground state.", "Another structure of this formula, one built by analogy with a form of NiAuSn₂, in space group P-3m1, lies 86 meV per atom below the crystal."]}, "run_times": {"this_property": ["r²SCAN single point with band energies (8 atoms, 320 k-points, bands at 100 k-points): 30 s on 4 vCPUs (Intel Xeon).", "r²SCAN single point with band energies, 12 runs (8 atoms, 320 k-points): from 10 s (bands at 244 k-points) to 33 s (bands at 1,063 k-points) on 16 vCPUs (Intel Xeon), summing to 4.1 min.", "BoltzTraP2, band interpolation and Boltzmann transport, 4 runs (8 atoms, 6 bands): from 9 s (244 irreducible k-points) to 18 s (1,596 irreducible k-points) on 4 vCPUs (Intel Xeon), summing to 48 s.", "BoltzTraP2, band interpolation and Boltzmann transport (8 atoms, 6 bands, 4,252 irreducible k-points): 57 s on 32 vCPUs (Intel Xeon).", "Together these used 1.7 vCPU-hours."]}}